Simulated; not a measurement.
{"formula": "Ta4Ir2N", "space_group": "Fd-3m", "property": "optical response and colour of a metal", "method": {"name": "r²SCAN", "program": "dft", "known_error": "In our tests on 21 metals, its reflectance near 633 nm missed the measured one by 4 percentage points in the median, but by 19 to 28 in copper, TiN and AuAl₂, and in an earlier test by 38 in VN."}, "notes": ["The spectrum is that of independent particles, without local fields or spin–orbit coupling. The free electrons' damping isn't calculated, but taken as 0.1 eV. The transitions between bands are smeared by 0.1 eV, and their lifetimes, which would smooth peaks and dips, are left out.", "A reflectance is a flat surface's at normal incidence, and the colour is that of its mirror reflection in daylight. They and ε are means over polarisations. The film is free-standing and has that mean ε, and the sunlight is AM1.5G. The sphere is far smaller than the wavelength, and a value for a range is a mean over photon energy. The dip is the lowest clear local minimum from 390 to 750 nm, and its place is only rough.", "The lowest plasmon is taken as the first energy at which ε₁ rises through zero with an ε₂ under 2, or under 5 if that zero is sharp. The strongest peak of energy loss can lie far higher. Over 8 eV ε₁ often grazes zero, so the plasmon can be many eV wide, and another zero could have counted. Its energy hasn't been tested against measurement."], "structure": {"origin_choice": 2, "cell": {"a": 11.889}, "sites": [["Ta", "16c", 0, 0, 0], ["Ta", "48f", 0.4396, 0.125, 0.125], ["Ir", "32e", 0.2159, 0.2159, 0.2159], ["N", "16d", 0.5, 0.5, 0.5]], "relaxed_in": "r²SCAN", "starting_structure": "a guess, made by putting other elements into another crystal's structure, and relaxing or resizing it with learned potentials"}, "values": {"unscreened_plasma_energy_of_free_electrons_eV": 2.63, "lowest_plasmon_eV": 23.25, "interband_onset_eV": null, "reflectance_percent": {"450 nm": 46, "550 nm": 53, "633 nm": 58, "650 nm": 60}, "permittivity_at_633_nm": {"ε1": -4.5, "ε2": 20}, "dip_in_reflectance": {"wavelength_nm": 400, "reflectance_percent": 42}, "interband_ε2": {"0.5 eV": 99, "0.75 eV": 55, "1 eV": 65, "1.25 eV": 47, "1.5 eV": 31, "2 eV": 19, "3 eV": 13, "5 eV": 14}, "plasmonic_quality_−ε1/ε2_at_633_nm": 0.22, "colour_CIELAB": {"L*": 78, "a*": 2, "b*": 7, "C*": 7}, "sunlight_absorbed_by_an_opaque_piece_percent": 39, "daylight_through_a_10_nm_film_percent": 25, "absorption_of_a_small_sphere_in_water_um2_per_um3": {"400 to 700 nm": 15, "700 to 1350 nm": 4.0}, "mean_interband_ε2_from_800_to_2500_nm": 56}, "ground_state": {"method": "r²SCAN", "program": "dft", "energy_above_hull_meV_per_atom": 35, "magnetic_order": "none"}, "notes_on_the_results": {"notes": ["The mean ε₁ first rises through zero at 0.76 eV, but with an ε₂ of 57 that is too damped to count as a plasmon. The lowest zero that is sharp, or has little loss, is the plasmon at 23.25 eV.", "Up to 8 eV, the mean ε₂ of the transitions between bands has a local peak of 17 at 4.3 eV. It is already over 1 at 0.3 eV, the lowest energy that is looked at, so no onset is given. A clear window, in which it stays under 1 just above the plasmon, is looked for only where the plasmon lies under 5 eV.", "The absorption of a small sphere of it in water has no strong, clear peak between 0.5 and 5 eV, but rises to 38 μm² per μm³ by 5 eV. The sphere's plasmon needs ε₁ near −3.5 and a small ε₂."]}, "run_times": {"this_property": ["r²SCAN single point with independent-particle optics (28 atoms, 5×5×5 k-mesh, 435 bands, k·p interpolation between the k-points): 4.5 min on 4 vCPUs (Intel Xeon)."]}}